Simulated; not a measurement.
{"formula": "HoPO4", "space_group": "I4_1/amd", "property": "the elastic constants, and the bulk, shear and Young's moduli, in HSE06+D3", "method": {"name": "small strains in HSE06, starting from the crystal as relaxed in HSE06+D3", "program": "dft", "run_in": "HSE06+D3", "as_run": ["The DFT code strained the relaxed crystal in HSE06+D3. Its stresses are corrected for a coarse k-mesh by runs of r²SCAN+rVV10."], "in_general": "The crystal is relaxed in HSE06, with D3 dispersion if its ground state is in HSE06+D3 or has layers, chains or molecules, and strained slightly along each independent direction, in its magnetic order. Each cell's atoms are relaxed on a coarse k-mesh, and r²SCAN's change of stress on a fine one corrects for that, except in magnetic, correlated or nearly gapless insulators. The moduli are Hill's means at 0 K. The DFT code relaxes the crystal and each strained cell's atoms, and gives the stresses. Our own scripts combine them and fit the constants.", "caveats": ["Our PAW files hold the 4f electrons of Ho in the core, as those of a trivalent ion, so its 4f moments and levels are left out unless a method treats that shell by name."]}, "notes": ["The DFT code strained the relaxed crystal in HSE06+D3. Its stresses are corrected for a coarse k-mesh by runs of r²SCAN+rVV10."], "caution": "Some of these results are doubtful; see the notes after them.", "structure": {"origin_choice": 2, "cell": {"a": 6.818, "c": 5.965}, "sites": [["Ho", "4a", 0, 0.75, 0.125], ["P", "4b", 0, 0.25, 0.375], ["O", "16h", 0, 0.0743, 0.2145]], "relaxed_in": "HSE06+D3", "starting_structure": "a measured one from the Crystallography Open Database"}, "values": {"bulk_modulus_in_HSE06+D3_in_GPa": 165, "shear_modulus_in_HSE06+D3_in_GPa": 71, "Young's_modulus_in_HSE06+D3_in_GPa": 187}, "notes_on_the_results": {"notes": ["Elastic constants in GPa (atoms relaxed under strains of about 1%, x along a and y in the plane of a and b): C₁₁ = 313, C₁₂ = 33.1, C₁₃ = 106, C₃₃ = 400, C₄₄ = 83.1, C₆₆ = 18.7.", "A polycrystal, by Hill's mean: bulk modulus 165 GPa, shear modulus 71.3 GPa, Young's modulus 187 GPa, Poisson's ratio 0.31. The crystal is so anisotropic that the mean is only a rough guide, since Reuss's and Voigt's bounds put the shear modulus between 53.5 and 89.1 GPa.", "Held at the hybrid's lattice and not its own, and with its atoms relaxed, r²SCAN+rVV10 gives a bulk modulus of 173 GPa and a shear modulus of 72.1 GPa."]}, "run_times": {"this_calculation": ["r²SCAN+rVV10 relaxation in a fixed cell for the elastic constants (12 atoms, 5×5×5 k-mesh, 3 steps): 10 s on 4 vCPUs (Intel Xeon).", "r²SCAN+rVV10 relaxation in a fixed cell for the elastic constants, 4 runs (12 atoms, 5×5×5 k-mesh): from 7 s (5 steps) to 14 s (4 steps) on 16 vCPUs, summing to 37 s.", "HSE06+D3 relaxation in a fixed cell for the elastic constants, 4 runs (12 atoms, 3×3×3 k-mesh): from 27 s (3 steps) to 89 s (4 steps) on 16 vCPUs, summing to 3.0 min.", "r²SCAN+rVV10 single point for the elastic constants, 8 runs (12 atoms): from 5 s (3×3×3 k-mesh) to 9 s (5×5×5 k-mesh) on 4 vCPUs (Intel Xeon), summing to 55 s.", "Together these used 62 vCPU-minutes."]}}